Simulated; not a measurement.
{"formula": "Y2RhPt", "space_group": "Amm2", "property": "optical response and colour of a metal", "method": {"name": "r²SCAN", "program": "dft", "known_error": "In our tests on 21 metals, its reflectance near 633 nm missed the measured one by 4 percentage points in the median, but by 19 to 28 in copper, TiN and AuAl₂, and in an earlier test by 38 in VN."}, "notes": ["The spectrum is that of independent particles, without local fields or spin–orbit coupling. The free electrons' damping isn't calculated, but taken as 0.1 eV. The transitions between bands are smeared by 0.1 eV, and their lifetimes, which would smooth peaks and dips, are left out.", "A reflectance is a flat surface's at normal incidence, and the colour is that of its mirror reflection in daylight. They and ε are means over polarisations. The film is free-standing and has that mean ε, and the sunlight is AM1.5G. The sphere is far smaller than the wavelength, and a value for a range is a mean over photon energy.", "The lowest plasmon is taken as the first energy at which ε₁ rises through zero with an ε₂ under 2, or under 5 if that zero is sharp. The strongest peak of energy loss can lie far higher. Over 8 eV ε₁ often grazes zero, so the plasmon can be many eV wide, and another zero could have counted. Its energy hasn't been tested against measurement."], "caution": "The crystal's structure or ground state is in some doubt; see the notes after the results.", "values": {"unscreened_plasma_energy_of_free_electrons_eV": 4.2, "least_unscreened_plasma_energy_over_polarisations_eV": 3.51, "polarisation_of_plasmon_and_onset": "along a", "lowest_plasmon_eV": 10.25, "interband_onset_eV": null, "reflectance_percent": {"450 nm": 55, "550 nm": 54, "633 nm": 56, "650 nm": 56}, "permittivity_at_633_nm": {"ε1": 0.24, "ε2": 24}, "interband_ε2": {"0.5 eV": 35, "0.75 eV": 22, "1 eV": 20, "1.25 eV": 27, "1.5 eV": 27, "2 eV": 22, "3 eV": 13, "5 eV": 6.8}, "colour_CIELAB": {"L*": 79, "a*": 0, "b*": -1, "C*": 1}, "sunlight_absorbed_by_an_opaque_piece_percent": 43, "daylight_through_a_10_nm_film_percent": 21, "width_of_hyperbolic_range_eV": 0.0, "absorption_of_a_small_sphere_in_water_um2_per_um3": {"400 to 700 nm": 15, "700 to 1350 nm": 5.0}, "mean_interband_ε2_from_800_to_2500_nm": 25}, "structure": {"cell": {"a": 4.272, "b": 3.807, "c": 10.632}, "sites": [["Y", "2a", 0, 0, 0], ["Y", "2b", 0.5, 0, 0.2828], ["Rh", "2a", 0, 0, 0.731], ["Pt", "2b", 0.5, 0, 0.5591]], "relaxed_in": "r²SCAN", "starting_structure": "a calculated one from the Alexandria database"}, "ground_state": {"method": "r²SCAN", "program": "dft", "energy_above_hull_meV_per_atom": 26, "magnetic_order": "none"}, "notes_on_the_results": {"notes": ["The free electrons' plasma energy is 4.20 eV (4.5 along a, 4.5 along b and 3.5 along c). The plasmon is given for light polarised along a, where the crystal conducts best. That polarisation's ε₁ first rises through zero at 0.89 eV, but with an ε₂ of 17 that is too damped to count as a plasmon. The lowest zero that is sharp, or has little loss, is the plasmon at 10.25 eV.", "Up to 8 eV, the mean ε₂ of the transitions between bands has a local peak of 29 at 1.4 eV. For light polarised along a, the ε₂ of the transitions between bands is already over 1 at 0.3 eV, the lowest energy that is looked at, so no onset is given. A clear window, in which it stays under 1 just above the plasmon, is looked for only where the plasmon lies under 5 eV.", "At 633 nm, by axis, ε is −2.7 + 29i along a, −0.96 + 18i along b and 4.4 + 23i along c. Depending on the polarisation, it reflects 61% along a, 53% along b and 54% along c, a contrast of 8 points.", "The absorption of a small sphere of it in water has no strong, clear peak between 0.5 and 5 eV, but rises to 73 μm² per μm³ by 5 eV. The sphere's plasmon needs ε₁ near −3.5 and a small ε₂.", "From 1.90 eV to 2.39 eV, ε₁ is negative for one polarisation and positive for another, and that is the widest of several such stretches. But to count as hyperbolic it has to be larger in size than ε₂ in both, and no such range is 0.05 eV wide. Within that stretch it comes nearest at 2.04 eV, where ε is −3.6 + 25i along a, −0.74 + 16i along b and 3.9 + 23i along c.", "The remaining notes are on the crystal's structure and ground state.", "Learned potentials relaxed some other structures of this formula and put them higher, and DFT didn't calculate them, so one may still be lower."]}, "run_times": {"this_property": ["r²SCAN single point with independent-particle optics (4 atoms, 672 k-points, 336-point k-mesh for the optics, 76 bands, k·p interpolation between the k-points): 49 s on 4 vCPUs (AMD EPYC)."]}}